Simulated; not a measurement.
{"title": "A matched pair for the selective deposition of Mo: MoCl₅, with nPrCOOH as the inhibitor, on TiN(100) and on SiO₂", "precursor": "MoCl₅ [molybdenum pentachloride]", "inhibitor": "nPrCOOH [butanoic acid]", "co-reactant": "H₂ [hydrogen]", "series": ["Selective deposition: each precursor, after nPrCOOH [butanoic acid], on two surfaces. The first is bare TiN(100), and the second is amorphous SiO₂ with 4.1 OH per nm²", "Selective deposition: MoCl₅ [molybdenum pentachloride], after each inhibitor, on two surfaces. The first is bare TiN(100), and the second is amorphous SiO₂ with 4.1 OH per nm²"], "method": "Plane-wave PAW DFT, on periodic slabs. Learned potentials quenched any glass and proposed the poses and paths, and r²SCAN+rVV10 refined the lowest, so it gives the structures, bond lengths and charges. The other functionals' energies are single points on those structures, with hybrids only where the slab has a gap. A lower pose or path may exist, and only a few sorts of first reaction were searched. On a layer those were up to three sorts at what is left of the surface, and one attack on the inhibitor.", "known_errors": "Such calculations failed our test of whether they predict a measured selectivity. A kinetic rule, which we fixed beforehand, turned their energies into a call of growth on one surface, on the other, or with no selectivity. It was right for 22 of 50 published cases (44%), where always saying “no selectivity” is right for 25. Of the 25 selective cases it got 6 and had 3 backwards, and it called 9 of the other 25 selective. Where all the functionals agreed it was right for 19 of 38. On 24 further cases it got 11, as does that same guess. This tests the slabs, the energies and that rule together, and says nothing of any one energy's accuracy. The simpler comparisons of rates that are given here weren't tested themselves, and neither they nor the methods' agreement should be read as a forecast of whether or where a film grows. Each surface is one small, ideal patch, which is taken to stay as it is. A rate is that of the most reactive site that was found, however scarce, so a face with few such sites can seem as reactive as one with many. Steps, grain boundaries, dirt, later reactions, the precursor's decomposition in the gas and the growth of nuclei are left out, so a ratio of first steps' rates isn't a film's selectivity. This method's transition states missed our check against measurements: r²SCAN+rVV10 put 18 of 19, mostly of small molecules on silicon and metals, lower against the gas than experiments do, and was off by 0.38 eV on average (76% of their mean size, or 3.7 decades in a rate at 250 °C), and rev-vdW-DF2 by 0.30 eV (59%). A second check judged r²SCAN+rVV10's mean errors by pass marks that we fixed beforehand. Its measurements are mostly of small molecules, and its desorptions mostly of weakly bound ones, near 200 K. The 55 free-energy barriers to desorption from metals were 22% off, mostly too high, which passes, but is no better than guessing one value for all (rev-vdW-DF2 was 30% off, mostly too low, and misses). Without Au and Ag r²SCAN+rVV10's error is 32%, which would miss. The 31 on bare oxides and graphite were 18% off, which passes (rev-vdW-DF2 was 29% off, and misses). The 20 prefactors of desorption were 1.5 decades off, mostly too high, which only just passes, but is no better than guessing one value for all. The 16 free-energy barriers to a first reaction on metals were 26% off, mostly too low, which misses (rev-vdW-DF2 was 26% off, mostly too low, and misses). The 14 free-energy barriers to a layer's decomposition on metals were 51% off, mostly too high, which misses, and is no better than guessing one value for all (rev-vdW-DF2 was 50% off, and misses). The worst was four times too high, in a perfect layer that left its fragments no free site, and 3 more layers gave no value. The 10 chances that a precursor reacts at a collision were 4.2 decades off, too high in 8, which misses, and is no better than guessing one value for all (rev-vdW-DF2 was 4.0 decades off, too high in 8, and misses). About half of those references are our estimates from the dose that saturates a face, whereas the calculation is for its best site. The 12 chances that H₂ or CH₄ reacts at a collision with a metal were 1.6 decades off, too high in 12, which passes (rev-vdW-DF2 was 1.0 decades off, too high in 10, and passes). The 43 full layers' densities were 27% off, which misses. On metals the outcome was right for 42 of 43 molecules that react on heating, and 18 of 27 that leave whole, which misses. Another 5 of its slowest cases hadn't ended. No rate was checked for a precursor of Mo, Ru or Hf, on a native oxide, or for any precursor on a layer. The SiO₂ slab isn't in its lowest form. The values here count from the slab as it was prepared, unless they say otherwise.", "definitions": "Energies are electronic ones, in eV, with no zero-point term. A binding energy, a top and a reaction energy count from the surface and the molecule apart, and are negative where they lie lower. A reaction's top is its highest saddle, or what stands in for one, and its products may lie higher still. Its barrier is that top above the whole molecule's bound state, as it's given. No barrier was searched between that state and the gas or a path's start, so the desorption barrier is taken as the binding's size. A reaction's values are those of the site where its path was followed, and its product may lie lower at another. A table of the fastest reaction's rates takes each method's own fastest at each temperature. But on a layer each reaction's way in from the gas was followed too, and gives the top where it's the harder step. A layer's loss counts from the intact layer, with any co-reactant apart. It's that of one of the better-held molecules, so a weaker one may go sooner, and the last ones later. A method that has no value for it is given r²SCAN+rVV10's in the fates. Those and the uptakes are a freshly dosed layer's, before any co-reactant. A star marks what is bound to the surface, and ·H a molecule or ligand that has taken up a hydrogen.", "rates": {"about": "Rates are by transition-state theory, from each named method's energies on r²SCAN+rVV10's structures, with a value for each temperature. The spread is the range of the methods' logarithms. rev-vdW-DF2 and optB88-vdW are close kin, so their agreement shows little. Gases are ideal, with their translation, rigid rotation, symmetry number and spin. Calculated vibrations are r²SCAN+rVV10's harmonic ones, of the whole molecule and of the surface's light atoms that it engages. A small imaginary one counts as real, and any under 50 cm⁻¹ is raised to that. Vibrations from the clean face are r²SCAN+rVV10's harmonic ones for the same sort of state without the inhibitor, so they leave out any entropy that crowding takes. Estimated vibrations come from a rule of ours, which turns a gas's rigid motions into soft vibrations and is fitted to calculated ones, so their prefactors are only typical ones. On 919 calculated states, most of them outside that fit, it misses the free energy's thermal part by 12% on average (about 13-fold in a rate at 280 °C), and by far more with bulky ligands, so it's shifted to match a like calculated state where there is one. Every site is taken to cover 0.2 nm², to match the calculated one, to ignore its neighbours and to trap each molecule that strikes it while it's empty. Desorption follows from that by detailed balance. “At once” marks a constant over kT/h, about 10¹³ s⁻¹, where this theory fails and no spread is given. A reaction's rate is how fast an unreacted site is converted for good, if that were its only reaction. A product can fall back until its by-product leaves, or until a further step uses it up, which is assumed to take a second. Only the time that a site spends unreacted is counted, so a rate can exceed that step's. A layer's group that leaves as a molecule counts as lost only once it's in the gas. An H atom that splits off an arriving molecule on a metal is assumed not to return. The rate includes the wait for a molecule, so it can't exceed the collisions, and methods that all reach that limit may still differ on the barrier. Tunnelling, other conformers and a weakly bound molecule's free gliding are left out, so the spread isn't the whole error. These are single steps on an ideal face, and not rates of growth.", "celsius": [250, 400, 550], "pressures_Pa": {"precursor": 10, "inhibitor": 100, "co-reactant": 100}}, "surfaces": {"TiN(100)": {"is": "bare TiN(100)", "work_function_eV": {"r²SCAN+rVV10": 2.79}}, "SiO₂": {"is": "amorphous SiO₂ with 4.1 OH per nm²", "note": "This is one patch of 1.5 nm² of one glass, whose sites differ from each other and from other patches'. It has strained small rings, and hollows about 5 Å deep.", "slab's_band_edges_from_the_vacuum_eV": {"r²SCAN+rVV10": {"highest_filled": -8.15, "lowest_empty": -1.93}, "HSE06-D3(BJ)": {"highest_filled": -9.09, "lowest_empty": -1.75}}}}, "precursor_on_the_clean_surfaces": {"TiN(100)": {"cell": "1.16 nm², 104 atoms before the gas, 3×3 k-points and 510 eV", "whole_molecule": {"held_by": "4 bonds between its Cl and the face's Ti and 1 bond between its Mo and the face's N", "shortest_distances_Å": {"its Cl to the face's Ti": 2.42, "its Mo to the face's N": 2.23}, "its_most_stretched_bond": "Mo–Cl, by 10%", "bader_charge_of_the_bound_molecule_e": -1.43, "binding_energy_eV": {"r²SCAN+rVV10": -6.57, "rev-vdW-DF2": -5.69, "optB88-vdW": -5.89, "spread": "0.88 eV (13%)"}, "vibrations": "calculated", "desorption": {"log10_prefactor_per_second_at_400_C": 18.9, "log10_rate_constant_per_second": {"r²SCAN+rVV10": [-43.1, -29.3, -20.5], "rev-vdW-DF2": [-34.6, -22.7, -15.1], "optB88-vdW": [-36.6, -24.2, -16.4], "spread": [8.5, 6.6, 5.4]}}}, "fastest_reaction_by_r²SCAN+rVV10_at_400_C": {"equation": "MoCl₅ → MoCl₄* + Cl*", "doubts": ["Some of these results are doubtful; see the notes after them."], "sort": "scission of its Mo–Cl bond", "lengths_at_its_top_Å": {"Mo–Cl, parting": 3.46}, "bader_charge_of_the_gas's_atoms_at_its_end_e": -1.78, "vibrations": "calculated", "log10_prefactor_per_second_at_400_C": 12.8, "notes_on_the_results": {"doubts": ["By r²SCAN+rVV10 at 400 °C its product mostly falls back, so its rate rests on the assumed further step, and would be higher if that is quicker."]}}}, "SiO₂": {"cell": "1.45 nm², 101 atoms before the gas, 1×1 k-points and 540 eV", "whole_molecule": {"held_by": "1 bond between its Mo and the face's O and 1 hydrogen bond between its Cl and the face's H", "shortest_distances_Å": {"its Mo to the face's O": 2.28, "its Cl to the face's H": 2.11}, "bader_charge_of_the_bound_molecule_e": -0.04, "binding_energy_eV": {"r²SCAN+rVV10": -1.08, "rev-vdW-DF2": -0.9, "optB88-vdW": -1.18, "HSE06-D3(BJ)": -1.15, "spread": "0.28 eV (26%)"}, "vibrations": "calculated", "desorption": {"log10_prefactor_per_second_at_400_C": 17.6, "log10_rate_constant_per_second": {"r²SCAN+rVV10": [8.3, 10.4, 11.7], "rev-vdW-DF2": [10.0, 11.7, 12.8], "optB88-vdW": [7.4, 9.7, 11.1], "HSE06-D3(BJ)": [7.6, 9.9, 11.3], "spread": [2.6, 2.0, 1.7]}}}, "fastest_reaction_by_r²SCAN+rVV10_at_400_C": {"equation": "O–H* + MoCl₅ → O–MoCl₄* + HCl", "doubts": ["Some of these results are doubtful; see the notes after them."], "sort": "exchange of its Cl with the face's O–H", "lengths_at_its_top_Å": {"O–H, parting": 1.83, "H–Cl, forming": 1.31, "Mo–O, forming": 1.96}, "reaction_energy_with_the_by_product_in_the_gas_eV": {"r²SCAN+rVV10": -0.2, "rev-vdW-DF2": -0.15, "optB88-vdW": -0.4, "HSE06-D3(BJ)": -0.35, "spread": "0.25 eV (125%)"}, "the_same_with_the_product_settled_to_a_lower_form_which_the_rates_do_not_use_eV": {"r²SCAN+rVV10": -0.67, "rev-vdW-DF2": -0.5, "optB88-vdW": -0.65, "HSE06-D3(BJ)": -0.72, "spread": "0.22 eV (33%)"}, "desorption_barrier_of_the_by_product_eV": {"r²SCAN+rVV10": 0.34, "rev-vdW-DF2": 0.31, "optB88-vdW": 0.4, "HSE06-D3(BJ)": 0.37, "spread": "0.09 eV (26%)"}, "vibrations": "calculated", "log10_prefactor_per_second_at_400_C": 13.3, "notes_on_the_results": {"doubts": ["Another proposed path, which might be lower, came to nothing in DFT."]}}, "other_reactions": [{"equation": "MoCl₅ → MoCl₄* + Cl*", "no_result": "DFT followed it, but its top, its product or its rate was unsound, so its values are left out. As calculated it wasn't clearly faster than those that are given, though it might be."}]}}, "inhibitor_on_the_clean_surfaces": {"TiN(100)": {"cell": "1.16 nm², 104 atoms before the gas, 3×3 k-points and 540 eV", "whole_molecule": {"held_by": "1 bond between its O and the face's Ti and 1 hydrogen bond between its H and the face's N", "shortest_distances_Å": {"its O to the face's Ti": 2.18, "its H to the face's N": 1.58}, "its_most_stretched_bond": "O–H, by 9%", "bader_charge_of_the_bound_molecule_e": -0.14, "binding_energy_eV": {"r²SCAN+rVV10": -1.34, "rev-vdW-DF2": -1.14, "optB88-vdW": -1.27, "spread": "0.20 eV (15%)"}, "vibrations": "calculated", "desorption": {"log10_prefactor_per_second_at_400_C": 17.8, "log10_rate_constant_per_second": {"r²SCAN+rVV10": [5.4, 8.2, 9.9], "rev-vdW-DF2": [7.4, 9.8, 11.2], "optB88-vdW": [6.2, 8.8, 10.4], "spread": [2.0, 1.6, 1.3]}}}, "fastest_reaction_by_r²SCAN+rVV10_at_400_C": {"equation": "nPrCOOH → C₄H₇O₂* + H*, by O–H scission, with the H going to the face's N", "doubts": ["Some of these results are doubtful; see the notes after them."], "sort": "scission of its O–H bond at the face's N", "lengths_at_its_top_Å": {"O–H, parting": 1.13, "H–N, forming": 1.41}, "bader_charge_of_the_gas's_atoms_at_its_end_e": -0.41, "vibrations": "calculated", "notes_on_the_results": {"doubts": ["By r²SCAN+rVV10 at 400 °C its H could return within a second, so its rate holds only if that H is carried off."]}}}, "SiO₂": {"cell": "1.45 nm², 101 atoms before the gas, 1×1 k-points and 540 eV", "whole_molecule": {"held_by": "2 hydrogen bonds between its O and the face's H and 1 hydrogen bond between its H and the face's O", "shortest_distances_Å": {"its O to the face's H": 1.76, "its H to the face's O": 1.81}, "bader_charge_of_the_bound_molecule_e": 0.03, "binding_energy_eV": {"r²SCAN+rVV10": -1.33, "rev-vdW-DF2": -1.25, "optB88-vdW": -1.48, "HSE06-D3(BJ)": -1.36, "ωB97M-V": -1.31, "spread": "0.23 eV (17%)"}, "vibrations": "calculated", "desorption": {"log10_prefactor_per_second_at_400_C": 18.4, "log10_rate_constant_per_second": {"r²SCAN+rVV10": [6.7, 9.4, 11.0], "rev-vdW-DF2": [7.5, 10.0, 11.5], "optB88-vdW": [5.2, 8.2, 10.0], "HSE06-D3(BJ)": [6.4, 9.1, 10.8], "ωB97M-V": [6.9, 9.5, 11.1], "spread": [2.3, 1.8, 1.5]}}}, "fastest_reaction_by_r²SCAN+rVV10_at_400_C": {"equation": "OH* + nPrCOOH → C₄H₇O₂* + H₂O", "sort": "condensation of its O–H with the face's O–H group", "lengths_at_its_top_Å": {"O–H, parting": 1.15, "Si–O, parting": 1.78, "H–O, forming": 1.24, "Si–O, forming": 1.83}, "reaction_energy_with_the_by_product_in_the_gas_eV": {"r²SCAN+rVV10": -0.08, "rev-vdW-DF2": -0.03, "optB88-vdW": -0.2, "HSE06-D3(BJ)": -0.11, "ωB97M-V": -0.15, "spread": "0.17 eV"}, "the_same_with_the_product_settled_to_a_lower_form_which_the_rates_do_not_use_eV": {"r²SCAN+rVV10": -0.32, "rev-vdW-DF2": -0.32, "optB88-vdW": -0.47, "HSE06-D3(BJ)": -0.39, "ωB97M-V": -0.36, "spread": "0.15 eV (47%)"}, "desorption_barrier_of_the_by_product_eV": {"r²SCAN+rVV10": 0.62, "rev-vdW-DF2": 0.61, "optB88-vdW": 0.65, "HSE06-D3(BJ)": 0.62, "ωB97M-V": 0.54, "spread": "0.11 eV (18%)"}, "vibrations": "calculated", "log10_prefactor_per_second_at_400_C": 12.7}, "other_reactions": [{"equation": "nPrCOOH → C₄H₇O₂* + H*, by O–H scission, opening one of the face's Si–O bonds", "r²SCAN+rVV10": {"reaction_energy_eV": -0.87}, "notes_on_the_results": {"doubts": ["At 400 °C its product mostly falls back."]}}]}}, "inhibitor_layers": {"TiN(100)": {"form": "a layer of C₄H₇O₂ from nPrCOOH, held by O–Ti bonds (nPrCOOH → C₄H₇O₂* + ½ H₂)", "doubts": ["Some of these results are doubtful; see the notes after them."], "molecules_in_the_cell": 10, "molecules_per_nm2": 5.6, "height_Å": 6.8, "bonds_to_the_face": {"O–Ti": {"for_each_molecule": 2.0, "mean_Å": 2.05}}, "share_of_the_face_hidden_from_above": 0.98, "widest_opening_from_above_Å": 0.8, "widest_opening_with_one_missing_Å": 0.8, "energy_of_adding_the_first_eV": {"r²SCAN+rVV10": -2.63, "rev-vdW-DF2": -2.3, "optB88-vdW": -2.51, "spread": "0.33 eV (13%)"}, "loss_by_heat": {"equation": "C₄H₇O₂* → C₄H₇O* + O*", "doubts": ["An acid's layer on a metal may also decompose by C–H scission, which wasn't searched, and so may go far sooner than this.", "Some of these results are doubtful; see the notes after them."], "vibrations": "calculated and estimated", "notes_on_the_results": {"doubts": ["By r²SCAN+rVV10 at 400 °C its product mostly falls back, so its rate of crossing is an upper limit on its decomposing by this path.", "In C₄H₇O₂* → C₄H₇O* + O* nothing was followed to the gas. Its products lie where the path ended, which may be far above their lowest places. So the molecule may decompose nearly as fast as it crosses that top.", "The layer is crowded, in that its weakest molecule gains 0.4 eV less than a lone one in r²SCAN+rVV10. Any one molecule's loss can relieve that, so a fast loss may only thin the layer."]}}, "notes_on_the_results": {"doubts": ["The program warned of the cell with 1 molecule (density in vacuum).", "The program warned of the cell with 2 molecules (density in vacuum).", "The program warned of the cell with 3 molecules (density in vacuum).", "The program warned of the cell with 4 molecules (density in vacuum).", "The program warned of the cell with 6 molecules (density in vacuum).", "The program warned of the cell with 7 molecules (density in vacuum).", "The program warned of the cell with 8 molecules (density in vacuum).", "The program warned of the cell with 9 molecules (density in vacuum).", "The program warned of the cell with 10 molecules (density in vacuum).", "The program warned of the cell with 11 molecules (density in vacuum)."]}}, "SiO₂": {"form": "a layer of C₄H₇O₂ from nPrCOOH, held by O–Si bonds, in place of some of the face's OH (nPrCOOH + OH* → C₄H₇O₂* + H₂O)", "molecules_in_the_cell": 5, "molecules_per_nm2": 3.4, "height_Å": 3.8, "bonds_to_the_face": {"O–Si": {"for_each_molecule": 1.0, "mean_Å": 1.64}}, "hydrogen_bonds": {"the face's O–H to its O": {"for_each_molecule": 0.2, "mean_Å": 1.76}}, "share_of_the_face_hidden_from_above": 0.82, "widest_opening_from_above_Å": 2.8, "widest_opening_with_one_missing_Å": 3.6, "face's_protons_left_in_the_cell": {"O–H": 1}, "energy_of_adding_the_first_eV": {"r²SCAN+rVV10": -0.29, "rev-vdW-DF2": -0.31, "optB88-vdW": -0.46, "HSE06-D3(BJ)": -0.38, "ωB97M-V": -0.34, "spread": "0.17 eV (59%)"}, "loss_by_heat": {"equation": "C₄H₇O₂* + H* → C₃H₈ + CO₂*", "doubts": ["The step C₄H₇O₂* + H* → nPrCOOH uses up a cell's 1 remaining acidic H, so by itself it can take at most 1 of its 5 molecules, and only thins the layer.", "The step C₄H₇O₂* + H* → C₃H₈ + CO₂* uses up a cell's 1 remaining acidic H, so by itself it can take at most 1 of its 5 molecules, and only thins the layer.", "Some of these results are doubtful; see the notes after them."], "reaction_energy_with_the_by_product_in_the_gas_eV": {"r²SCAN+rVV10": 1.91, "rev-vdW-DF2": 1.82, "optB88-vdW": 1.98, "HSE06-D3(BJ)": 1.92, "ωB97M-V": 1.94, "spread": "0.16 eV (8%)"}, "vibrations": "estimated", "notes_on_the_results": {"doubts": ["A stretch of its way has no located saddle, and a higher one may lie there.", "The layer is crowded, in that its weakest molecule gains 0.3 eV less than a lone one in r²SCAN+rVV10. Any one molecule's loss can relieve that, so a fast loss may only thin the layer."]}}, "loss_by_H₂": {"equation": "C₄H₇O₂* + H₂ → nPrCOOH + H*", "doubts": ["Some of these results are doubtful; see the notes after them."], "reaction_energy_with_the_by_product_in_the_gas_eV": {"r²SCAN+rVV10": 1.33, "rev-vdW-DF2": 1.16, "optB88-vdW": 1.44, "HSE06-D3(BJ)": 1.15, "ωB97M-V": 1.36, "spread": "0.29 eV (22%)"}, "vibrations": "calculated", "log10_rate_per_molecule_per_second": {"r²SCAN+rVV10": [-11.1, -8.0, -6.0], "rev-vdW-DF2": [-11.0, -7.9, -5.9], "optB88-vdW": [-11.6, -8.4, -6.3], "HSE06-D3(BJ)": [-11.1, -8.0, -6.0], "ωB97M-V": [-12.8, -9.3, -7.0], "spread": [1.8, 1.4, 1.1]}, "notes_on_the_results": {"doubts": ["Another proposed path, which might be lower, came to nothing in DFT.", "One of its bonds parts where no saddle was located, so its saddle is that of another stage.", "The layer is crowded, in that its weakest molecule gains 0.3 eV less than a lone one in r²SCAN+rVV10. Any one molecule's loss can relieve that, so a fast loss may only thin the layer."]}}}}, "precursor_on_a_full_layer": {"TiN(100)": {"doubts": ["Some of these results are doubtful; see the notes after them."], "whole_molecule": {"held_by": "the charge that it has traded with the surface, with no bond or hydrogen bond, going by distances", "shortest_distances_Å": {"its Cl to an inhibitor's H": 2.51}, "height_of_its_Mo_above_the_undisturbed_layer's_highest_heavy_atom_Å": 2.0, "bader_charge_of_the_bound_molecule_e": -0.8, "binding_energy_eV": {"r²SCAN+rVV10": -1.82, "rev-vdW-DF2": -1.33, "optB88-vdW": -1.61, "spread": "0.49 eV (27%)"}, "vibrations": "estimated", "desorption": {"log10_prefactor_per_second_at_400_C": 16.8, "log10_rate_constant_per_second": {"r²SCAN+rVV10": [0.7, 4.3, 6.6], "rev-vdW-DF2": [5.4, 8.0, 9.6], "optB88-vdW": [2.7, 5.9, 7.8], "spread": [4.7, 3.7, 3.0]}}}, "note_on_the_rates": "They take the molecule to wait as the bound ion, whose coverage isn't known. An empty site's rate, which is an upper limit, has a log10 of -15.7 at 400 °C in r²SCAN+rVV10.", "other_reactions": [{"equation": "MoCl₅ → MoCl₄* + Cl*", "doubts": ["Some of these results are doubtful; see the notes after them."], "notes_on_the_results": {"doubts": ["At 400 °C its product mostly falls back.", "Its saddle wasn't followed down to the reactants and the products.", "Its product has a MoCl₄ with no bond to the face or the layer. Whether that would stay wasn't calculated."]}}], "notes_on_the_results": {"doubts": ["The bound precursor is partly or wholly an ion, with no bond to the face or the layer. Such ions repel, so this binding holds only for about one to a cell, and doesn't show that they would fill the sites. No hybrid checked that transfer of charge, which semilocal functionals tend to overstate."]}}, "SiO₂": {"cell": "1.45 nm², with 156 atoms in the slab and its layer, 1×1 k-points and a cutoff of 540 eV", "not_searched": ["The clean face's reaction MoCl₅ → MoCl₄* + Cl* wasn't searched here."], "whole_molecule": {"held_by": "bonding of its Mo to an inhibitor's O", "shortest_distances_Å": {"its Mo to an inhibitor's O": 2.24}, "height_of_its_Mo_above_the_undisturbed_layer's_highest_heavy_atom_Å": -1.9, "bader_charge_of_the_bound_molecule_e": -0.07, "binding_energy_eV": {"r²SCAN+rVV10": -1.27, "rev-vdW-DF2": -1.1, "optB88-vdW": -1.43, "HSE06-D3(BJ)": -1.32, "spread": "0.33 eV (26%)"}, "vibrations": "estimated", "desorption": {"log10_prefactor_per_second_at_400_C": 17.6, "log10_rate_constant_per_second": {"r²SCAN+rVV10": [5.9, 8.5, 10.1], "rev-vdW-DF2": [7.5, 9.8, 11.2], "optB88-vdW": [4.3, 7.3, 9.2], "HSE06-D3(BJ)": [5.4, 8.1, 9.8], "spread": [3.2, 2.5, 2.0]}}}, "fastest_reaction_by_r²SCAN+rVV10_at_400_C": {"equation": "[C₄H₇O₂]* + MoCl₅ → Cl* + [C₄H₇O₂]MoCl₄, where the inhibitor's group is in square brackets", "doubts": ["Some of these results are doubtful; see the notes after them."], "sort": "an attack at the O that anchors the inhibitor, with a ligand going to the face's Si", "lengths_at_its_top_Å": {"Mo–Cl, parting": 2.55, "O–Si, parting": 1.98, "Mo–O, forming": 2.35, "Cl–Si, forming": 2.35}, "reaction_energy_with_the_by_product_in_the_gas_eV": {"r²SCAN+rVV10": 0.03, "rev-vdW-DF2": 0.08, "optB88-vdW": 0.29, "HSE06-D3(BJ)": 0.17, "spread": "0.26 eV"}, "desorption_barrier_of_the_by_product_eV": {"r²SCAN+rVV10": 1.03, "rev-vdW-DF2": 0.96, "optB88-vdW": 1.49, "HSE06-D3(BJ)": 1.14, "spread": "0.53 eV (51%)"}, "vibrations": "estimated", "log10_prefactor_per_second_at_400_C": 13.2, "notes_on_the_results": {"doubts": ["Its saddle wasn't followed down to the reactants and the products.", "Its saddle is so flat that the precursor's and the reacting atoms' vibrations show no unstable mode, so it may be only a shoulder."]}}, "other_reactions": [{"equation": "O–H* + MoCl₅ → O–MoCl₄* + HCl", "doubts": ["Some of these results are doubtful; see the notes after them."], "r²SCAN+rVV10": {"reaction_energy_with_the_by_product_in_the_gas_eV": 1.36}, "notes_on_the_results": {"doubts": ["Its saddle wasn't followed down to the reactants and the products."]}}]}}, "precursor_on_a_layer_with_one_molecule_missing": {"SiO₂": {"cell": "1.45 nm², with 145 atoms in the slab and its layer, 1×1 k-points and a cutoff of 540 eV", "not_searched": ["The clean face's reaction MoCl₅ → MoCl₄* + Cl* wasn't searched here."], "whole_molecule": {"held_by": "bonding of its Mo to an inhibitor's O and hydrogen bonding of its Cl to the face's H", "shortest_distances_Å": {"its Cl to the face's H": 2.55, "its Mo to an inhibitor's O": 2.16}, "height_of_its_Mo_above_the_undisturbed_layer's_highest_heavy_atom_Å": -1.8, "bader_charge_of_the_bound_molecule_e": -0.1, "binding_energy_eV": {"r²SCAN+rVV10": -1.18, "rev-vdW-DF2": -1.03, "optB88-vdW": -1.33, "HSE06-D3(BJ)": -1.2, "spread": "0.30 eV (25%)"}, "vibrations": "estimated", "desorption": {"log10_prefactor_per_second_at_400_C": 17.8, "log10_rate_constant_per_second": {"r²SCAN+rVV10": [6.9, 9.3, 10.8], "rev-vdW-DF2": [8.4, 10.5, 11.8], "optB88-vdW": [5.5, 8.3, 10.0], "HSE06-D3(BJ)": [6.7, 9.2, 10.8], "spread": [2.9, 2.2, 1.8]}}}, "other_reactions": [{"r²SCAN+rVV10": {"reaction_energy_with_the_by_product_in_the_gas_eV": 0.14}}]}}, "comparison": {"about": "These are calculated steps on ideal slabs, and no forecast of whether or where a film grows, even where the methods agree. A rule that we built on such steps called 22 of 50 published cases of selective deposition rightly (44%), where always saying “no selectivity” gets 25. What follows comes from the same states as the rates above. The precursor's uptake is how often an empty site gains it for at least a second. Where the bound molecule stays that long, every collision is assumed to count, less any that a calculated saddle before that state turns back. Otherwise it's the collisions times the chance of its likeliest reaction that leaves its central atom there. It has a range where a product can fall back or carry that atom off, or where the whole molecule, if it ignored its neighbours, would fill most sites but leaves within a second, as the further step that uses that state up takes a second or no time. Where r²SCAN+rVV10 has a by-product leave within that second, its calculated exit is the further step, and gives no range. By our own criterion the inhibitor stays where a lone molecule takes the layer's form within 100 s at 100 Pa, and then can't return to the gas within a second. A form that loses an H to a metal, or an acidic one to a bare metallic nitride's N or a metal's adsorbed O (whose hop to the metal is assumed), stays instead unless it's over 0.2 eV uphill in free energy, with that H adsorbed or gone as H₂ at 0.1 Pa, and always where we lack the H's energy. The layer is then taken to be complete, unless heat removes one of its molecules, or takes one over the top of a scission on a metal (other than a β hydrogen's), within a second, which may only thin it, and the precursor then has no rate. Nor has it where a form that wouldn't last crosses such a top, or loses one of two fragments other than H, sooner than it returns to the gas. Otherwise, where no form stays the surface is taken to be clean, though a few molecules may still break there, and where only another form does, whose layer wasn't calculated, the precursor has no rate. A layer is full by our own cut-off on what a further molecule gains, and a missing molecule's site is as it was before the inhibitor came. Further bonds, cross-links and reactions of a molecule's leftover ligands are left out, and only a few sorts of loss were searched. A form that has given off a by-product is assumed not to return, though on a hydroxylated oxide it might, by taking a neighbouring OH's proton.", "the_inhibitor's_fate": {"TiN(100)": {"note": "These leave out a possible way of decomposing, which wasn't searched.", "r²SCAN+rVV10": ["stays", "stays", "stays"], "rev-vdW-DF2": ["stays", "stays", "stays"], "optB88-vdW": ["stays", "stays", "stays"]}, "SiO₂": {"r²SCAN+rVV10": ["stays unless it decomposes", "stays unless it decomposes", "stays unless it decomposes"], "rev-vdW-DF2": ["stays unless it decomposes", "stays unless it decomposes", "stays unless it decomposes"], "optB88-vdW": ["stays unless it decomposes", "stays unless it decomposes", "stays unless it decomposes"], "HSE06-D3(BJ)": ["stays unless it decomposes", "stays unless it decomposes", "stays unless it decomposes"], "ωB97M-V": ["stays unless it decomposes", "stays unless it decomposes", "stays unless it decomposes"]}}, "log10_of_the_precursor's_uptake_on_TiN(100)_over_that_on_SiO₂": {"without the inhibitor": {"r²SCAN+rVV10": [1.0, 1.8, 2.2], "rev-vdW-DF2": [2.0, 2.5, 2.8], "optB88-vdW": [0.0, 0.4, 1.0], "spread": [2.0, 2.1, 1.8]}}, "at_400_C": {"the inhibitor": "By r²SCAN+rVV10, on TiN(100) the inhibitor stays, and on SiO₂ it stays unless it decomposes. On TiN(100) the layer's form lasts only if the H that it loses is carried off. On TiN(100) the layer may decompose far sooner than calculated, by a scission that wasn't searched. On TiN(100) no rate is given for the layer's loss by H₂. On SiO₂ no path was found for a loss by heat (C₄H₇O₂* + H* → nPrCOOH), but its energy is only +1.6 eV, so heat may thin the layer.", "without the inhibitor": "By r²SCAN+rVV10, on TiN(100) the precursor binds by 6.6 eV and stays, and is assumed to be taken up at every collision, which is an upper limit, as any barrier on its way in is left out. On SiO₂ the precursor is taken up by reacting (O–H* + MoCl₅ → O–MoCl₄* + HCl), at about 10^2 s⁻¹. On SiO₂ that reaction may have an easier way than the one that is given, so the rate may be too low. Its calculated uptake is at least tenfold faster on TiN(100) by r²SCAN+rVV10 and rev-vdW-DF2, but within tenfold on the two by optB88-vdW. It's over 1 s⁻¹ on both by all 3 methods."}}, "run_times": {"about": "Measured hours of all the calculations that this pair draws on, most of which other records share. A card is a GPU.", "programs": ["dft", "dft", "PET-MAD-S 1.6.0", "simple-dftd3 1.7"], "r²SCAN+rVV10": {"core_hours": 2990.27}, "rev-vdW-DF2": {"core_hours": 273.07}, "optB88-vdW": {"core_hours": 279.33}, "HSE06-D3(BJ)": {"core_hours": 96.99, "card_hours": 0.08}, "ωB97M-V": {"core_hours": 115.8, "card_hours": 0.05}, "searches, and other runs": {"core_hours": 1108.46, "card_hours": 0.3}}}